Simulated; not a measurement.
{"formula": "C10H8N2S2", "space_group": "P2_1/c", "property": "Bader charges", "method": {"name": "r²SCAN+rVV10, with Bader's analysis of the density", "program": "our DFT code", "known_error": "In our tests on over 100 crystals, our DFT code's and VASP's mean charges of an element differed by 0.01 e in the median, and by about 0.3 e at most, in perchlorates, where our DFT code's match a calculation with all the electrons."}, "notes": ["Sites are numbered by element in the order of the structure's list, and are given only where an element's atoms differ by 0.05 e or more.", "A Bader charge is not an oxidation state: in a salt it's usually smaller, and in an alloy it also counts how the atoms share the space.", "Our own script averages the atoms' charges, and gives any maximum of the density on a bond between two like atoms of a non-metal or metalloid to those atoms.", "The remaining notes are on the crystal's structure and ground state.", "In a crystal of molecules, the gap in r²SCAN+rVV10 was typically 35 to 45% narrower than by G₀W₀ in our tests."], "caution": "The crystal's structure or ground state is in some doubt; see the notes after the results.", "values": {"mean_charges_e": {"C": 0.16, "H": 0.07, "N": -1.29, "S": 0.19}, "charges_of_unlike_sites_e": {"C1": 0.01, "C2": 0.46, "C3": -0.23, "C4": 0.56, "C5": -0.01, "H1": 0.13, "H2": 0.05, "H3": 0.05, "H4": 0.06}, "mean_basin_volumes_Å3": {"C": 9.6, "H": 6.4, "N": 15.8, "S": 25.7}}, "structure": {"cell": {"a": 8.197, "b": 6.491, "c": 9.353, "beta": 112.56}, "sites": [["C", "4e", 0.0345, 0.2073, 0.4641], ["C", "4e", 0.0864, 0.6674, 0.9676], ["C", "4e", 0.1182, 0.0382, 0.4324], ["C", "4e", 0.2865, 0.7354, 0.8688], ["C", "4e", 0.4088, 0.6455, 0.3172], ["H", "4e", 0.0616, 0.1365, 0.9383], ["H", "4e", 0.36, 0.488, 0.2904], ["H", "4e", 0.4186, 0.7145, 0.2146], ["H", "4e", 0.4581, 0.1405, 0.0921], ["N", "4e", 0.1845, 0.6843, 0.4307], ["S", "4e", 0.2721, 0.0335, 0.3474]], "relaxed_in": "r²SCAN+rVV10", "starting_structure": "a measured one from the Crystallography Open Database"}, "ground_state": {"method": "r²SCAN+rVV10", "program": "our DFT code", "energy_above_hull_meV_per_atom": 184, "magnetic_order": "none"}, "notes_on_the_results": {"notes": ["The remaining notes are on the crystal's structure and ground state.", "Its cell's c ends 7% shorter than in the measured structure from which it began. The calculation leaves out thermal and zero-point expansion."]}, "run_times": {"this_property": ["Our DFT code, r²SCAN+rVV10 single point with Bader charges (44 atoms, 90 k-points): 20 s on 16 vCPUs (Intel Xeon)."]}}